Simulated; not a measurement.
{"series": "Responses to fields and strains: Hf0.5Zr0.5O2 with 2 X on cation sites and 2 Ta on cation sites, in a cell of 32 formula units, stress-free", "what_changes": "the element X", "about": "These values are gathered from the members' own records, and the series may have further members that aren't given here. A pair of members is compared in the methods that have both. The methods disagree on it if two put it in opposite orders, each by more than any stated margin, and it's otherwise too close to tell if one is within that margin. Signs are counted likewise. A percentage is null where the mean size is within the margin. Agreement between methods doesn't show that they're right.", "quantities": [{"quantity": "the polar phase's mean static permittivity", "methods_and_checks": ["DFT, for one domain at 0 K, from structures that the learned potential PET-MAD proposed. Each functional has its own relaxations. Against measurements, the static permittivity of stress-free cells in r²SCAN+rVV10 had errors of −31 to +145% (8 values) in HfO2 and its alloys and −11 to +27% (6 values) in ZrO2 and its alloys."], "members": [{"member": "Al", "r²SCAN+rVV10": 23.6, "r²SCAN": 24.8, "PBEsol": 24.8, "LDA": 23.2, "HSE06": 24.1}, {"member": "Ga", "r²SCAN+rVV10": 23.7, "r²SCAN": 24.7, "PBEsol": 25.0, "LDA": 23.4, "HSE06": 24.0}, {"member": "In", "r²SCAN+rVV10": 23.1, "r²SCAN": 23.9, "PBEsol": 24.5, "LDA": 23.0, "HSE06": 23.1}, {"member": "Sc", "r²SCAN+rVV10": 23.3, "r²SCAN": 24.1, "PBEsol": 24.6, "LDA": 23.1, "HSE06": 23.1}, {"member": "Y", "r²SCAN+rVV10": 23.4, "r²SCAN": 24.3, "PBEsol": 24.8, "LDA": 23.2, "HSE06": 23.3}, {"member": "La", "r²SCAN+rVV10": 24.8, "r²SCAN": 25.8, "PBEsol": 26.2, "LDA": 24.5, "HSE06": 24.8}, {"member": "Gd", "r²SCAN+rVV10": 23.7, "r²SCAN": 24.6, "PBEsol": 25.0, "LDA": 23.5, "HSE06": 23.6}, {"member": "Lu", "r²SCAN+rVV10": 23.1, "r²SCAN": 24.0, "PBEsol": 24.5, "LDA": 23.0, "HSE06": 23.0}], "agreement": {"margin": 0.2, "all methods": {"on_each_member's_sign": {"agree": 8, "disagree": 0}, "on_each_pair's_order": {"agree": 13, "disagree": 1, "too_close_to_tell": 14}}, "r²SCAN against r²SCAN+rVV10": {"on_each_member's_sign": {"agree": 8, "disagree": 0}, "on_each_pair's_order": {"agree": 20, "disagree": 0, "too_close_to_tell": 8}, "mean_difference": 0.938, "mean_absolute_difference_as_percent_of_the_mean_size": 4.0, "mean_absolute_difference_in_changes_between_members_as_percent_of_their_mean_size": 25.2}, "PBEsol against r²SCAN+rVV10": {"on_each_member's_sign": {"agree": 8, "disagree": 0}, "on_each_pair's_order": {"agree": 17, "disagree": 0, "too_close_to_tell": 11}, "mean_difference": 1.34, "mean_absolute_difference_as_percent_of_the_mean_size": 5.7, "mean_absolute_difference_in_changes_between_members_as_percent_of_their_mean_size": 14.1}, "LDA against r²SCAN+rVV10": {"on_each_member's_sign": {"agree": 8, "disagree": 0}, "on_each_pair's_order": {"agree": 14, "disagree": 0, "too_close_to_tell": 14}, "mean_difference": -0.225, "mean_absolute_difference_as_percent_of_the_mean_size": 1.0, "mean_absolute_difference_in_changes_between_members_as_percent_of_their_mean_size": 20.9}, "HSE06 against r²SCAN+rVV10": {"on_each_member's_sign": {"agree": 8, "disagree": 0}, "on_each_pair's_order": {"agree": 19, "disagree": 0, "too_close_to_tell": 9}, "mean_difference": 0.0375, "mean_absolute_difference_as_percent_of_the_mean_size": 0.7, "mean_absolute_difference_in_changes_between_members_as_percent_of_their_mean_size": 44.8}}}, {"quantity": "the polar phase's e33, in C/m²", "methods_and_checks": ["DFT, for one domain at 0 K, from structures that the learned potential PET-MAD proposed. Each functional has its own relaxations. Signs are for an axis along the polarisation, as counted from the fluorite structure. This quantity wasn't checked against measurements in HfO2 or ZrO2."], "members": [{"member": "Al", "r²SCAN+rVV10": -1.7, "r²SCAN": -1.69, "PBEsol": -1.6, "LDA": -1.71, "HSE06": -1.73}, {"member": "Ga", "r²SCAN+rVV10": -1.67, "r²SCAN": -1.61, "PBEsol": -1.57, "LDA": -1.71, "HSE06": -1.62}, {"member": "In", "r²SCAN+rVV10": -1.55, "r²SCAN": -1.45, "PBEsol": -1.47, "LDA": -1.62, "HSE06": -1.43}, {"member": "Sc", "r²SCAN+rVV10": -1.5, "r²SCAN": -1.38, "PBEsol": -1.42, "LDA": -1.58, "HSE06": -1.36}, {"member": "Y", "r²SCAN+rVV10": -1.55, "r²SCAN": -1.41, "PBEsol": -1.45, "LDA": -1.63, "HSE06": -1.36}, {"member": "La", "r²SCAN+rVV10": -1.72, "r²SCAN": -1.57, "PBEsol": -1.59, "LDA": -1.78, "HSE06": -1.5}, {"member": "Gd", "r²SCAN+rVV10": -1.6, "r²SCAN": -1.46, "PBEsol": -1.49, "LDA": -1.67, "HSE06": -1.41}, {"member": "Lu", "r²SCAN+rVV10": -1.5, "r²SCAN": -1.36, "PBEsol": -1.41, "LDA": -1.57, "HSE06": -1.33}], "agreement": {"margin": 0.015, "all methods": {"on_each_member's_sign": {"agree": 8, "disagree": 0}, "on_each_pair's_order": {"agree": 21, "disagree": 3, "too_close_to_tell": 4}}, "r²SCAN against r²SCAN+rVV10": {"on_each_member's_sign": {"agree": 8, "disagree": 0}, "on_each_pair's_order": {"agree": 23, "disagree": 2, "too_close_to_tell": 3}, "mean_difference": 0.108, "mean_absolute_difference_as_percent_of_the_mean_size": 6.7, "mean_absolute_difference_in_changes_between_members_as_percent_of_their_mean_size": 51.5}, "PBEsol against r²SCAN+rVV10": {"on_each_member's_sign": {"agree": 8, "disagree": 0}, "on_each_pair's_order": {"agree": 25, "disagree": 0, "too_close_to_tell": 3}, "mean_difference": 0.0988, "mean_absolute_difference_as_percent_of_the_mean_size": 6.2, "mean_absolute_difference_in_changes_between_members_as_percent_of_their_mean_size": 18.0}, "LDA against r²SCAN+rVV10": {"on_each_member's_sign": {"agree": 8, "disagree": 0}, "on_each_pair's_order": {"agree": 25, "disagree": 0, "too_close_to_tell": 3}, "mean_difference": -0.06, "mean_absolute_difference_as_percent_of_the_mean_size": 3.8, "mean_absolute_difference_in_changes_between_members_as_percent_of_their_mean_size": 24.4}, "HSE06 against r²SCAN+rVV10": {"on_each_member's_sign": {"agree": 8, "disagree": 0}, "on_each_pair's_order": {"agree": 22, "disagree": 3, "too_close_to_tell": 3}, "mean_difference": 0.131, "mean_absolute_difference_as_percent_of_the_mean_size": 8.7, "mean_absolute_difference_in_changes_between_members_as_percent_of_their_mean_size": 91.2}}}, {"quantity": "the polar phase's d33 with its plane clamped, in pm/V", "methods_and_checks": ["DFT, for one domain at 0 K, from structures that the learned potential PET-MAD proposed. Each functional has its own relaxations. Signs are for an axis along the polarisation, as counted from the fluorite structure. This quantity wasn't checked against measurements in HfO2 or ZrO2."], "members": [{"member": "Al", "r²SCAN+rVV10": -4.35, "r²SCAN": -4.38, "PBEsol": -4.27, "LDA": -4.39, "HSE06": -4.43}, {"member": "Ga", "r²SCAN+rVV10": -4.3, "r²SCAN": -4.17, "PBEsol": -4.21, "LDA": -4.42, "HSE06": -4.13}, {"member": "In", "r²SCAN+rVV10": -4.05, "r²SCAN": -3.76, "PBEsol": -4.01, "LDA": -4.27, "HSE06": -3.63}, {"member": "Sc", "r²SCAN+rVV10": -3.87, "r²SCAN": -3.54, "PBEsol": -3.81, "LDA": -4.1, "HSE06": -3.4}, {"member": "Y", "r²SCAN+rVV10": -4.12, "r²SCAN": -3.71, "PBEsol": -3.99, "LDA": -4.34, "HSE06": -3.47}, {"member": "La", "r²SCAN+rVV10": -4.83, "r²SCAN": -4.34, "PBEsol": -4.59, "LDA": -5.01, "HSE06": -3.99}, {"member": "Gd", "r²SCAN+rVV10": -4.34, "r²SCAN": -3.91, "PBEsol": -4.17, "LDA": -4.53, "HSE06": -3.63}, {"member": "Lu", "r²SCAN+rVV10": -3.93, "r²SCAN": -3.54, "PBEsol": -3.83, "LDA": -4.15, "HSE06": -3.37}], "agreement": {"margin": 0.05, "all methods": {"on_each_member's_sign": {"agree": 8, "disagree": 0}, "on_each_pair's_order": {"agree": 19, "disagree": 5, "too_close_to_tell": 4}}, "r²SCAN against r²SCAN+rVV10": {"on_each_member's_sign": {"agree": 8, "disagree": 0}, "on_each_pair's_order": {"agree": 22, "disagree": 0, "too_close_to_tell": 6}, "mean_difference": 0.305, "mean_absolute_difference_as_percent_of_the_mean_size": 7.4, "mean_absolute_difference_in_changes_between_members_as_percent_of_their_mean_size": 56.3}, "PBEsol against r²SCAN+rVV10": {"on_each_member's_sign": {"agree": 8, "disagree": 0}, "on_each_pair's_order": {"agree": 23, "disagree": 0, "too_close_to_tell": 5}, "mean_difference": 0.114, "mean_absolute_difference_as_percent_of_the_mean_size": 2.7, "mean_absolute_difference_in_changes_between_members_as_percent_of_their_mean_size": 21.4}, "LDA against r²SCAN+rVV10": {"on_each_member's_sign": {"agree": 8, "disagree": 0}, "on_each_pair's_order": {"agree": 23, "disagree": 0, "too_close_to_tell": 5}, "mean_difference": -0.177, "mean_absolute_difference_as_percent_of_the_mean_size": 4.2, "mean_absolute_difference_in_changes_between_members_as_percent_of_their_mean_size": 20.1}, "HSE06 against r²SCAN+rVV10": {"on_each_member's_sign": {"agree": 8, "disagree": 0}, "on_each_pair's_order": {"agree": 20, "disagree": 3, "too_close_to_tell": 5}, "mean_difference": 0.467, "mean_absolute_difference_as_percent_of_the_mean_size": 11.5, "mean_absolute_difference_in_changes_between_members_as_percent_of_their_mean_size": 100.5}}}, {"quantity": "the tetragonal phase's mean static permittivity", "methods_and_checks": ["DFT, for one domain at 0 K, from structures that the learned potential PET-MAD proposed. Each functional has its own relaxations. Against measurements, the static permittivity of stress-free cells in r²SCAN+rVV10 had errors of −31 to +145% (8 values) in HfO2 and its alloys and −11 to +27% (6 values) in ZrO2 and its alloys."], "members": [{"member": "Al", "note": "In every method the tetragonal cell has distorted with the cell's own period, and only 21 to 64% of the Hf and Zr that could have eight bonds keep them. That can halve its permittivity.", "r²SCAN+rVV10": 33.0, "r²SCAN": 25.9, "PBEsol": 27.1, "LDA": 39.3, "HSE06": 23.0}, {"member": "Ga", "note": "In r²SCAN+rVV10, r²SCAN, PBEsol and HSE06 the tetragonal cell has distorted with the cell's own period, and only 18 to 75% of the Hf and Zr that could have eight bonds keep them. That can halve its permittivity. The other methods are in a less distorted form. In r²SCAN+rVV10 the tetragonal cell would deform if it were wholly free, so its permittivity is only that of a held cell. The other methods weren't tested for that.", "PBEsol": 33.8, "LDA": 54.0, "HSE06": 24.1}, {"member": "In", "r²SCAN+rVV10": 63.6, "r²SCAN": 72.9, "PBEsol": 70.4, "LDA": 55.1, "HSE06": 67.5}, {"member": "Sc", "r²SCAN+rVV10": 59.5, "r²SCAN": 70.6, "PBEsol": 64.2, "LDA": 51.9, "HSE06": 62.1}, {"member": "Y", "note": "In HSE06 the tetragonal cell has distorted with the cell's own period, and only 64% of the Hf and Zr that could have eight bonds keep them. That can halve its permittivity. The other methods are in a less distorted form. The tetragonal phase's ions don't respond linearly to fields of ±1 MV/cm in r²SCAN+rVV10, so its linear values may hold only for much smaller ones.", "r²SCAN+rVV10": 53.9, "r²SCAN": 60.8, "PBEsol": 60.0, "LDA": 49.1, "HSE06": 43.7}, {"member": "La", "r²SCAN+rVV10": 53.3, "r²SCAN": 56.1, "PBEsol": 60.3, "LDA": 51.9, "HSE06": 51.9}, {"member": "Gd", "note": "In r²SCAN and HSE06 the tetragonal cell has distorted with the cell's own period, and only 57 to 68% of the Hf and Zr that could have eight bonds keep them. That can halve its permittivity. The other methods are in a less distorted form. The tetragonal phase's ions don't respond linearly to fields of ±1 MV/cm in r²SCAN+rVV10, so its linear values may hold only for much smaller ones.", "r²SCAN+rVV10": 52.6, "r²SCAN": 54.4, "PBEsol": 57.7, "LDA": 46.5, "HSE06": 43.9}, {"member": "Lu", "note": "In HSE06 the tetragonal cell has distorted with the cell's own period, and only 61% of the Hf and Zr that could have eight bonds keep them. That can halve its permittivity. The other methods are in a less distorted form. The tetragonal phase's ions don't respond linearly to fields of ±1 MV/cm in r²SCAN+rVV10, so its linear values may hold only for much smaller ones.", "r²SCAN+rVV10": 60.0, "r²SCAN": 66.0, "PBEsol": 68.9, "LDA": 55.1, "HSE06": 44.9}]}, {"quantity": "the monoclinic phase's mean static permittivity", "methods_and_checks": ["DFT, for one domain at 0 K, from structures that the learned potential PET-MAD proposed. Each functional has its own relaxations. Against measurements, the static permittivity of stress-free cells in r²SCAN+rVV10 had errors of −31 to +145% (8 values) in HfO2 and its alloys and −11 to +27% (6 values) in ZrO2 and its alloys."], "members": [{"member": "Al", "r²SCAN+rVV10": 18.9, "r²SCAN": 19.3, "PBEsol": 19.8, "LDA": 18.9, "HSE06": 18.6}, {"member": "Ga", "r²SCAN+rVV10": 19.2, "r²SCAN": 19.5, "PBEsol": 20.1, "LDA": 19.2, "HSE06": 18.9}, {"member": "In", "r²SCAN+rVV10": 18.9, "r²SCAN": 19.3, "PBEsol": 19.9, "LDA": 18.9, "HSE06": 18.6}, {"member": "Sc", "r²SCAN+rVV10": 18.9, "r²SCAN": 19.3, "PBEsol": 19.8, "LDA": 18.8, "HSE06": 18.5}, {"member": "Y", "r²SCAN+rVV10": 19.0, "r²SCAN": 19.4, "PBEsol": 19.9, "LDA": 18.9, "HSE06": 18.6}, {"member": "La", "r²SCAN+rVV10": 20.1, "r²SCAN": 20.8, "PBEsol": 21.0, "LDA": 19.8, "HSE06": 20.0}, {"member": "Gd", "r²SCAN+rVV10": 19.2, "r²SCAN": 19.6, "PBEsol": 20.1, "LDA": 19.0, "HSE06": 18.9}, {"member": "Lu", "r²SCAN+rVV10": 18.8, "r²SCAN": 19.2, "PBEsol": 19.7, "LDA": 18.7, "HSE06": 18.5}], "agreement": {"margin": 0.2, "all methods": {"on_each_member's_sign": {"agree": 8, "disagree": 0}, "on_each_pair's_order": {"agree": 9, "disagree": 0, "too_close_to_tell": 19}}, "r²SCAN against r²SCAN+rVV10": {"on_each_member's_sign": {"agree": 8, "disagree": 0}, "on_each_pair's_order": {"agree": 12, "disagree": 0, "too_close_to_tell": 16}, "mean_difference": 0.425, "mean_absolute_difference_as_percent_of_the_mean_size": 2.2, "mean_absolute_difference_in_changes_between_members_as_percent_of_their_mean_size": 24.1}, "PBEsol against r²SCAN+rVV10": {"on_each_member's_sign": {"agree": 8, "disagree": 0}, "on_each_pair's_order": {"agree": 13, "disagree": 0, "too_close_to_tell": 15}, "mean_difference": 0.913, "mean_absolute_difference_as_percent_of_the_mean_size": 4.8, "mean_absolute_difference_in_changes_between_members_as_percent_of_their_mean_size": 6.0}, "LDA against r²SCAN+rVV10": {"on_each_member's_sign": {"agree": 8, "disagree": 0}, "on_each_pair's_order": {"agree": 12, "disagree": 0, "too_close_to_tell": 16}, "mean_difference": -0.1, "mean_absolute_difference_as_percent_of_the_mean_size": 0.5, "mean_absolute_difference_in_changes_between_members_as_percent_of_their_mean_size": 29.3}, "HSE06 against r²SCAN+rVV10": {"on_each_member's_sign": {"agree": 8, "disagree": 0}, "on_each_pair's_order": {"agree": 15, "disagree": 0, "too_close_to_tell": 13}, "mean_difference": -0.3, "mean_absolute_difference_as_percent_of_the_mean_size": 1.6, "mean_absolute_difference_in_changes_between_members_as_percent_of_their_mean_size": 22.4}}}]}